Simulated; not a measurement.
{"formula": "MgZnSe2", "space_group": "R3m", "property": "point defect", "of": {"defect": "Zn vacancy"}, "method": {"name": "HSE06 supercell at one k-point, with the atoms held where r²SCAN+rVV10 left them after a search in PBEsol, and corrected for its size", "program": "VASP 6.6.1, with our DFT code for the band gap and the permittivities, and pydefect 0.10.1 for the correction", "known_error": "This sort of defect wasn't checked systematically, but donors' levels deeper than 0.1 eV were 0.3 eV from measured ones on average, and anion vacancies' 0.5 eV; it binds localised holes less deeply than our study in r²SCAN, by up to 2 eV in the widest gaps."}, "notes": ["Charges from +4 to −2 were calculated, in a supercell of 48 atoms whose images lie 10.8 Å apart. There, at one mean-value k-point, away from Γ, VASP relaxed 43 defect structures with PBEsol, and then, with r²SCAN+rVV10, the best at each charge that the defect held. A relaxation stops, often at its first step in the second functional, once it is predicted to gain under 4 meV more in the first or 8 meV in the second, and that gain is counted. One that runs out of steps may have up to 50 meV left. The size correction (after Kumagai and Oba) uses a static permittivity of 7.7 to 8.2 by axis.", "At a charge of 0 or above, the vacancy's holes can bond the anions around it in many ways. So further starting structures brought those anions together, or moved one towards the empty site. The most promising new structures, if any, were also relaxed in r²SCAN+rVV10, and count where it finds them clearly lower. A still lower one isn't ruled out.", "The remaining notes are on the crystal's structure and ground state.", "The gap in r²SCAN+rVV10 is typically 20 to 30% too narrow, by our tests."], "caution": "Some of these results are doubtful; see the notes after them.", "structure": {"cell": {"a": 4.084, "c": 20.106}, "sites": [["Mg", "3a", 0, 0, 0], ["Zn", "3a", 0, 0, 0.5001], ["Se", "3a", 0, 0, 0.1279], ["Se", "3a", 0, 0, 0.6216]], "relaxed_in": "r²SCAN+rVV10", "starting_structure": "a calculated one from the Alexandria database"}, "values": {"host_band_gap_eV": 2.77, "stable_charges": [2, 0, -1, -2], "further_charges_may_be_stable": true, "transition_levels": [{"charges": "+2/0", "above_valence_band_eV": 0.68, "below_conduction_band_eV": 2.09}, {"charges": "0/-1", "above_valence_band_eV": 1.04, "below_conduction_band_eV": 1.73}, {"charges": "-1/-2", "above_valence_band_eV": 1.13, "below_conduction_band_eV": 1.63}]}, "ground_state": {"method": "r²SCAN+rVV10", "program": "our DFT code", "energy_above_hull_meV_per_atom": 32, "magnetic_order": "none"}, "notes_on_the_results": {"notes": ["VASP then ran HSE06 on four of the defect's structures and on the perfect cell, with the atoms held. Those are the states that were stable in r²SCAN or might become so, and the hybrid hasn't tested any other charge. The valence-band top is the perfect cell's highest level, moved by r²SCAN's step from its k-point to the true top, and the gap of 2.8 eV is HSE06's by our DFT code.", "As the Fermi level rises through the gap, the defect's charge goes from +2 to 0, then −1, then −2. (+2/0) lies 0.68 eV above the valence-band top and 2.09 eV below the conduction-band bottom. It takes more than one electron at once, and there the charge +1 lies at most 0.68 eV higher (which is what a free hole adds to the charge of 0), so the size of any negative U isn't known. (0/−1) lies 1.04 eV above the valence-band top and 1.73 eV below the conduction-band bottom. (−1/−2) lies 1.13 eV above the valence-band top and 1.63 eV below the conduction-band bottom.", "Counting from the valence-band top, the study from r²SCAN+rVV10's energies, in the same gap, has (+2/−1) unsettled at 0.52 eV; (−1/−2) at 1.59 eV. That study's energy at a charge of −1 isn't plain r²SCAN's, whose self-interaction tends to spread a carrier. The trapped hole's energy is taken from its orbital, as calculated in the same structure without that carrier.", "At a charge of −2, its 4 nearest Se (at first 2.44 to 2.48 Å away) move about 0.05 Å inwards. At a charge of −1, with one unpaired electron and 64% of the atoms' spin on one Se, its 4 nearest Se (at first 2.44 to 2.48 Å away) move by up to 0.2 Å outwards and 0.1 Å inwards. At a charge of 0, its 4 nearest Se (at first 2.44 to 2.48 Å away) move by up to 0.6 Å inwards, and two Se have formed a bond of 2.43 Å. At a charge of +2, one Se atom nearby moves 3.1 Å, into the empty site, and then has 3 Se at 2.53 to 2.60 Å.", "With self-interaction taken out, the study in r²SCAN traps a hole 1.59 eV from the valence-band top, at a charge of −1. Methods can differ by half an eV or more on such a carrier, even on one structure.", "At a charge of +2 it has in effect become Se on Zn's site beside a vacancy of Se. No barrier to that change was calculated, so a plain vacancy may persist, with other levels. Only the nearest neighbours are listed, so longer bonds may be left out.", "The charge −1 is stable by only 0.04 eV, which is within this method's error, so it may not be stable at all. HSE06 often makes so wide a gap too narrow, by a few tenths of an eV or, in the widest, by over 2 eV, so levels may lie further from one edge or both than is given, and one just inside the true gap may be missed.", "The remaining notes are on the crystal's structure and ground state.", "Another structure of this formula, one from Alexandria in space group Pna2_1, lies 8 meV per atom below the crystal."]}, "run_times": {"this_property": ["Our DFT code, r²SCAN single point, 2 runs (4 atoms): 5 s (108 k-points) and 8 s (500 k-points) on 4 vCPUs (AMD EPYC).", "Our DFT code, r²SCAN single point with band energies, 2 runs (4 atoms, 108 k-points): 4 s (bands at 3 k-points) and 6 s (bands at 68 k-points) on 4 vCPUs (AMD EPYC).", "Our DFT code, HSE06 single point (4 atoms, 108 k-points): 12 s on 16 vCPUs (AMD EPYC).", "Our DFT code, r²SCAN single point with band energies (4 atoms, 196 k-points, bands at 4 k-points): 4 s on 4 vCPUs (AMD EPYC).", "Our DFT code, r²SCAN DFPT Γ-point phonons, permittivity and Born charges with their ground state (4 atoms, 196 k-points, further k-points of its own for the field's response): 30 s on 4 vCPUs (AMD EPYC).", "pydefect, finite-size charge corrections, 55 runs: 2 to 4 s each on 4 vCPUs, summing to 2.2 min.", "Its runs, timed or not, include those on the perfect crystal, and the semilocal search for the defect's structures."]}}